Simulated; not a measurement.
{"formula": "Nb3Br8", "space_group": "R-3m", "property": "the electronic and static permittivities, Born charges and optical vibrations at Γ", "method": {"name": "the dielectric response, starting from the crystal as relaxed in revPBE", "program": "our DFT code", "run_in": "revPBE", "as_run": ["Our DFT code calculated the response to a field and the vibrations at Γ by perturbation theory in revPBE, for the relaxed crystal, in its magnetic order."], "by_quantity": ["birefringence: revPBE, of the electrons alone, at long wavelengths; in size", "refractive index: revPBE, of the electrons alone, at long wavelengths"], "in_general": "Perturbation theory gives the electronic permittivity and, except in most magnets, the Born charges. Where it can't take the ground state's functional, another stands in. Harmonic vibrations give the ions' part. Against measurements, r²SCAN's electronic permittivity was typically 5% off (HSE06's 2%), at worst 31% high or 66% low, and the top frequency 3%. Across 120 crystals, r²SCAN's static permittivity was typically 4% off below 20, and 21% above. Our DFT code gives the electrons' response and force constants. A repeat uses VASP. Our own scripts take slopes where runs give only forces or Berry phases, impose symmetry and sum rules, find the modes, and apply Gonze and Lee's formulas.", "caveats": ["In our tests r²SCAN's ε∞ was 7% above measurement in GaAs, but 29% in Cu₂O, whose band edge has d states."]}, "notes": ["Our DFT code calculated the response to a field and the vibrations at Γ by perturbation theory in revPBE, for the relaxed crystal, in its magnetic order."], "caution": "Some of these results are doubtful; see the notes after them.", "structure": {"cell": {"a": 7.239, "c": 53.132}, "sites": [["Nb", "18h", 0.1341, 0.8659, 0.4129], ["Br", "6c", 0, 0, 0.2271], ["Br", "6c", 0, 0, 0.3755], ["Br", "18h", 0.1658, 0.8342, 0.9474], ["Br", "18h", 0.1631, 0.8369, 0.5537]], "relaxed_in": "revPBE", "starting_structure": "a measured one from the Crystallography Open Database"}, "values": {"electronic_permittivity": 4.93, "static_permittivity": 6.5, "refractive_index": 2.22, "birefringence": 0.91, "lowest_optical_vibration_at_Γ_in_cm⁻¹": 1, "highest_vibration_at_Γ_without_the_longitudinal_shift_in_cm⁻¹": 289, "highest_vibration_at_Γ_with_the_longitudinal_shift_in_cm⁻¹": 289}, "notes_on_the_results": {"notes": ["Electronic permittivity ε∞, with the ions held: 6.16 in the plane of a and b and 2.47 along c, with a mean of 4.93. Well below the gap and above the vibrations, the mean gives a refractive index of 2.220, and the birefringence is 0.910, with the lower index for a field along c. In revPBE, whose gaps are usually too narrow, the least direct gap is only 0.45 eV, so the index and the figures that follow from it may be too large. In our tests r²SCAN's ε∞ was 7% above measurement in GaAs, but 29% in Cu₂O, whose band edge has d states.", "Born charges in e, as means over directions: Nb +2.04 (principal values +0.52, +1.87 and +3.72), Br1 −0.99 (principal values −1.42, −1.42 and −0.15), Br2 −0.05, Br3 −1.18 (principal values −2.88, −0.42 and −0.24), Br4 −0.51 (principal values −1.19, −0.44 and +0.10).", "Static permittivity, with the ions free and the cell held: 8.54 in the plane of a and b and 2.52 along c, with a mean of 6.54. Of the 1.61 that the ions add to the mean, 0.55 comes from the vibration at 186 cm⁻¹ (kinetic energy 56% Nb and 44% Br), 0.52 from that at 160 cm⁻¹ (89% Br and 11% Nb) and 0.21 from that at 144 cm⁻¹ (87% Br and 13% Nb). The lowest vibration that adds 0.1 or more is at 60 cm⁻¹ (99% Br), and adds 0.13. The polar vibrations' mean frequency, weighted by what each adds and taken over inverse squares, is 130 cm⁻¹.", "Optical vibrations at Γ, without the longitudinal shift, run from 1 to 289 cm⁻¹, and number 63. The lowest one's kinetic energy is 70% Br and 30% Nb, and the highest one's 60% Nb and 40% Br. With the field that a long polar wave brings, the highest frequency in any direction is 289 cm⁻¹.", "The lowest frequency is too near zero to tell whether the crystal would distort, since for such a vibration a real one under 20 cm⁻¹ can't be told from an imaginary one."], "on_the_method": {"caveats": ["In revPBE, whose gaps are usually too narrow, the least direct gap is only 0.45 eV, so the index and the figures that follow from it may be too large.", "The lowest frequency is too near zero to tell whether the crystal would distort, since for such a vibration a real one under 20 cm⁻¹ can't be told from an imaginary one.", "Its layers, chains or molecules are all but unbound in this functional, so its volume probably depends on where the relaxation stopped."]}}, "run_times": {"this_calculation": ["Our DFT code, revPBE DFPT Γ-point phonons, permittivity and Born charges with their ground state (22 atoms, 50 k-points, 72-point k-mesh for the field's response in a reduced basis, spin-polarised): 27 min on 32 vCPUs (AMD EPYC)."]}}